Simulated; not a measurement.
{"material": "amorphous Si₁O₁.₂₂N₀.₅₂ on 4H-SiC", "family": "amorphous insulators on GaN and silicon carbide", "design": {"channel": "4H-SiC", "host": "Si", "guest": "Si", "share": 0.4, "nitrogen": 0.3}, "what": "one cell of amorphous Si₁O₁.₂₂N₀.₅₂", "formula": "N22O53Si43", "method": "Quenched from the melt with the learned potential PET-MAD, which also gave the vibrations, and relaxed with its cell in r²SCAN (our DFT code). The gap with vibrations is from one snapshot, so its difference from the gap at rest is noisy. A gap is at Γ. It passes over one filled level for every 20 anions, and up to as many empty ones that are spread over fewer than ten atoms. The optical permittivity is from r²SCAN in VASP.", "check_against_measurements": {"summary": "Barriers for holes were compared with 18 photoemission values from three groups, mostly of simple oxides on GaN. A change of insulator within one group's values was 0.63 eV off, against 1.03 eV for predicting no change, but among the metal oxides alone it was hardly better than predicting no change. Barriers for electrons failed the same check (1.6 eV off, no better than no change), and oxynitrides, the interface's own dipole and the other properties are unchecked.", "properties": {"barrier for holes": {"bar": "missed, with an error in a change of 0.63 eV, where 0.5 was allowed and predicting no change gives 1.03", "least_change_taken_as_resolved": "0.65 eV"}}, "failed": {"barrier for electrons": "an error in a change of 1.63 eV, against a bar of 0.50 and 1.60 for predicting no change"}}, "known_limit": "Against 12 measured cases on GaN and SiC, ten of this method's conduction edges were within about 0.8 eV, as often high as low. MgO's was about 3 eV too low, and that of an oxide of Al and Ti 1.5 eV too high. So a change in the barrier for electrons between insulators was no better than predicting none.", "caveats": ["By our own rule, a cell is partly crystallised if its cations' strongest Bragg peak is over half a perfect crystal's. Glassy ones have 0.15 to 0.4 of it, and some lie between.", "The hybrid's gaps of these glasses can miss those of real films by about 2 eV either way. Silica's is 9.9 eV against a measured 8.9 (Afanas'ev and Stesmans, 2000), and MgO's barriers on GaN are 2.3 eV for holes and 0.1 for electrons, against a measured 1.2 and 2.8 (Supardan and colleagues, 2019)."], "quench_ps": 13.8, "partly_crystallised": false, "density_g_cm3": 2.451, "optical_permittivity_zz": 2.651, "gap_ev": {"r2scan": 3.655, "hse06": 4.547, "dielectric_dependent_pbe0": 6.461, "dielectric_dependent_pbe0_with_vibrations": 6.683}, "cations": {"Si": {"anions_around": 3.977, "median_bond_angstrom": 1.648}}, "largest_force_left_ev_angstrom": 0.044, "structure_from_learned_potential": {"lattice_angstrom": [[11.742, 0.0, 0.0], [0.0, 11.742, 0.0], [0.0, 0.0, 11.742]], "sites_fractional": [["O", 0.5528, 0.516, 0.3119], ["Si", 0.9358, 0.2092, 0.2877], ["Si", 0.0539, 0.5687, 0.8108], ["Si", 0.9308, 0.7863, 0.1177], ["Si", 0.9294, 0.7945, 0.5307], ["O", 0.1056, 0.5554, 0.9378], ["O", 0.7407, 0.6179, 0.3368], ["O", 0.5946, 0.0165, 0.1962], ["O", 0.9286, 0.1141, 0.6849], ["Si", 0.6899, 0.8944, 0.5002], ["N", 0.1889, 0.3509, 0.9279], ["Si", 0.6249, 0.588, 0.398], ["O", 0.3299, 0.3457, 0.7767], ["N", 0.6912, 0.2636, 0.0354], ["Si", 0.5902, 0.9783, 0.0607], ["Si", 0.3435, 0.9619, 0.9597], ["O", 0.5852, 0.8204, 0.4526], ["Si", 0.7044, 0.3458, 0.7499], ["N", 0.0873, 0.4394, 0.733], ["Si", 0.0074, 0.3205, 0.4411], ["N", 0.2074, 0.8666, 0.4374], ["N", 0.588, 0.3868, 0.6696], ["N", 0.9428, 0.3878, 0.9548], ["O", 0.3194, 0.6901, 0.8107], ["O", 0.8887, 0.8835, 0.2064], ["N", 0.4569, 0.7903, 0.6499], ["Si", 0.5396, 0.38, 0.2879], ["O", 0.9426, 0.5353, 0.3137], ["Si", 0.0142, 0.5761, 0.4267], ["N", 0.9986, 0.4499, 0.5053], ["N", 0.1401, 0.624, 0.3957], ["O", 0.2332, 0.8672, 0.7188], ["Si", 0.3599, 0.6469, 0.9336], ["O", 0.7241, 0.4365, 0.8571], ["O", 0.6596, 0.9576, 0.6214], ["O", 0.0436, 0.0109, 0.8339], ["N", 0.8819, 0.2608, 0.1683], ["O", 0.3972, 0.9497, 0.2936], ["Si", 0.7317, 0.88, 0.7138], ["Si", 0.0918, 0.9256, 0.4977], ["O", 0.8655, 0.6733, 0.1581], ["O", 0.0847, 0.6929, 0.7719], ["Si", 0.8794, 0.9488, 0.3268], ["Si", 0.4143, 0.215, 0.4464], ["Si", 0.9217, 0.384, 0.1022], ["O", 0.9155, 0.5665, 0.8144], ["Si", 0.7154, 0.1719, 0.9338], ["Si", 0.6045, 0.6789, 0.8619], ["Si", 0.4807, 0.7482, 0.5209], ["O", 0.8412, 0.9354, 0.7706], ["O", 0.3659, 0.5081, 0.9393], ["O", 0.4678, 0.3787, 0.1728], ["O", 0.2617, 0.2961, 0.1795], ["Si", 0.5445, 0.5278, 0.6435], ["O", 0.8455, 0.1182, 0.903], ["N", 0.041, 0.84, 0.6095], ["Si", 0.8343, 0.5669, 0.2369], ["Si", 0.2281, 0.7084, 0.4623], ["O", 0.4272, 0.1524, 0.1797], ["O", 0.8749, 0.8141, 0.9919], ["N", 0.2292, 0.9174, 0.0471], ["N", 0.8015, 0.4566, 0.1504], ["Si", 0.7399, 0.3149, 0.1534], ["Si", 0.3313, 0.3788, 0.9196], ["O", 0.4982, 0.115, 0.3906], ["Si", 0.2057, 0.7878, 0.1065], ["Si", 0.4389, 0.3452, 0.6533], ["N", 0.6778, 0.8046, 0.8221], ["N", 0.402, 0.232, 0.585], ["N", 0.2702, 0.0884, 0.9399], ["O", 0.682, 0.221, 0.8034], ["O", 0.4915, 0.6894, 0.9407], ["O", 0.3946, 0.8985, 0.8501], ["Si", 0.1366, 0.1066, 0.8794], ["O", 0.4127, 0.4831, 0.6285], ["Si", 0.2037, 0.2128, 0.2762], ["Si", 0.9792, 0.3954, 0.6392], ["N", 0.3741, 0.7349, 0.4203], ["O", 0.4008, 0.2889, 0.9933], ["O", 0.067, 0.7693, 0.1095], ["O", 0.5829, 0.5977, 0.755], ["O", 0.6391, 0.0575, 0.9595], ["Si", 0.3902, 0.2746, 0.1304], ["O", 0.6641, 0.8615, 0.0517], ["Si", 0.1454, 0.7704, 0.678], ["Si", 0.3596, 0.8114, 0.7474], ["O", 0.926, 0.6621, 0.4987], ["Si", 0.1775, 0.3324, 0.7832], ["N", 0.135, 0.1953, 0.758], ["Si", 0.1875, 0.0569, 0.0692], ["O", 0.0351, 0.2677, 0.5762], ["O", 0.0791, 0.1238, 0.0096], ["N", 0.9631, 0.8941, 0.4285], ["O", 0.7925, 0.8169, 0.581], ["Si", 0.0826, 0.4283, 0.9881], ["O", 0.4544, 0.9644, 0.0418], ["O", 0.2783, 0.6943, 0.0334], ["Si", 0.7421, 0.7923, 0.961], ["O", 0.753, 0.9469, 0.3911], ["O", 0.6602, 0.317, 0.269], ["O", 0.9189, 0.0752, 0.2978], ["N", 0.5749, 0.6145, 0.526], ["Si", 0.8615, 0.4423, 0.8471], ["O", 0.4701, 0.3325, 0.3937], ["N", 0.8554, 0.3712, 0.7118], ["Si", 0.481, 0.0562, 0.2662], ["O", 0.26, 0.7869, 0.2312], ["O", 0.2897, 0.1959, 0.3823], ["Si", 0.9112, 0.0474, 0.8065], ["O", 0.8834, 0.2698, 0.4042], ["O", 0.1056, 0.057, 0.5485], ["O", 0.1865, 0.0932, 0.2031], ["Si", 0.056, 0.1434, 0.6431], ["O", 0.2203, 0.6858, 0.5992], ["O", 0.0564, 0.4222, 0.124], ["Si", 0.3166, 0.849, 0.3405], ["O", 0.7039, 0.6575, 0.9594], ["N", 0.0742, 0.257, 0.328]]}, "structure_after_r2scan": {"lattice_angstrom": [[11.44, 0.239, 0.326], [0.239, 11.938, -0.126], [0.326, -0.126, 11.742]], "sites_fractional": [["O", 0.5383, 0.523, 0.3036], ["Si", 0.926, 0.2093, 0.2903], ["Si", 0.0523, 0.5641, 0.8079], ["Si", 0.9309, 0.7842, 0.1251], ["Si", 0.9314, 0.7963, 0.5285], ["O", 0.1017, 0.5535, 0.9341], ["O", 0.7343, 0.6178, 0.3312], ["O", 0.6008, 0.0177, 0.1924], ["O", 0.9284, 0.1205, 0.6849], ["Si", 0.6835, 0.8984, 0.5116], ["N", 0.1913, 0.3481, 0.924], ["Si", 0.6137, 0.5866, 0.3891], ["O", 0.3415, 0.3421, 0.7759], ["N", 0.6821, 0.2683, 0.0431], ["Si", 0.5932, 0.9801, 0.0576], ["Si", 0.3466, 0.9567, 0.9591], ["O", 0.5909, 0.8189, 0.4593], ["Si", 0.7044, 0.346, 0.7533], ["N", 0.0942, 0.435, 0.7293], ["Si", 0.9988, 0.3212, 0.4395], ["N", 0.2125, 0.8611, 0.4363], ["N", 0.5923, 0.3867, 0.6686], ["N", 0.9414, 0.3869, 0.9552], ["O", 0.3225, 0.6772, 0.8127], ["O", 0.8766, 0.8804, 0.2157], ["N", 0.4573, 0.784, 0.6514], ["Si", 0.5215, 0.3898, 0.2837], ["O", 0.9457, 0.5325, 0.3147], ["Si", 0.0184, 0.5739, 0.4239], ["N", 0.9998, 0.4498, 0.5047], ["N", 0.1476, 0.6219, 0.3936], ["O", 0.2258, 0.8545, 0.7335], ["Si", 0.3644, 0.6375, 0.9341], ["O", 0.7156, 0.4345, 0.8645], ["O", 0.647, 0.9586, 0.6361], ["O", 0.046, 0.0154, 0.8272], ["N", 0.8767, 0.2596, 0.1706], ["O", 0.4046, 0.9571, 0.3026], ["Si", 0.7302, 0.8845, 0.7199], ["Si", 0.0922, 0.9249, 0.4984], ["O", 0.8745, 0.6679, 0.1589], ["O", 0.0761, 0.6842, 0.7623], ["Si", 0.8751, 0.9532, 0.3336], ["Si", 0.4035, 0.2272, 0.4411], ["Si", 0.9203, 0.3777, 0.1033], ["O", 0.9104, 0.5606, 0.8172], ["Si", 0.7103, 0.1785, 0.938], ["Si", 0.6176, 0.674, 0.8598], ["Si", 0.4848, 0.7436, 0.5214], ["O", 0.8351, 0.9476, 0.7729], ["O", 0.3694, 0.5005, 0.9408], ["O", 0.4623, 0.3808, 0.1645], ["O", 0.2586, 0.2941, 0.1759], ["Si", 0.5487, 0.5284, 0.6442], ["O", 0.8472, 0.1283, 0.9059], ["N", 0.04, 0.8396, 0.6083], ["Si", 0.8378, 0.5648, 0.237], ["Si", 0.2353, 0.7065, 0.4551], ["O", 0.4308, 0.1546, 0.1778], ["O", 0.885, 0.8064, 0.9961], ["N", 0.2266, 0.917, 0.0463], ["N", 0.7988, 0.4559, 0.1558], ["Si", 0.7321, 0.3191, 0.1582], ["Si", 0.3366, 0.3741, 0.9186], ["O", 0.4999, 0.1306, 0.3853], ["Si", 0.2118, 0.7922, 0.111], ["Si", 0.4415, 0.3515, 0.6513], ["N", 0.6892, 0.7981, 0.8231], ["N", 0.3937, 0.2473, 0.5799], ["N", 0.2711, 0.0808, 0.9338], ["O", 0.678, 0.226, 0.809], ["O", 0.4975, 0.6777, 0.9397], ["O", 0.3988, 0.8799, 0.8549], ["Si", 0.1381, 0.1065, 0.8749], ["O", 0.4134, 0.4889, 0.6363], ["Si", 0.2013, 0.2117, 0.2712], ["Si", 0.9851, 0.3957, 0.6392], ["N", 0.388, 0.734, 0.4135], ["O", 0.4061, 0.2816, 0.9874], ["O", 0.0715, 0.7744, 0.1272], ["O", 0.5999, 0.5977, 0.7486], ["O", 0.6404, 0.0622, 0.9598], ["Si", 0.3934, 0.2734, 0.1254], ["O", 0.668, 0.8623, 0.0471], ["Si", 0.1425, 0.7664, 0.6769], ["Si", 0.3569, 0.7984, 0.7537], ["O", 0.9259, 0.6663, 0.4956], ["Si", 0.1852, 0.3281, 0.7795], ["N", 0.1396, 0.1949, 0.7543], ["Si", 0.1817, 0.0562, 0.0644], ["O", 0.0384, 0.2672, 0.5709], ["O", 0.0734, 0.1261, 0.0072], ["N", 0.9637, 0.8972, 0.4297], ["O", 0.7917, 0.8231, 0.586], ["Si", 0.0802, 0.4296, 0.9848], ["O", 0.4556, 0.9653, 0.0405], ["O", 0.2788, 0.6909, 0.0356], ["Si", 0.7522, 0.7863, 0.959], ["O", 0.7468, 0.9591, 0.4064], ["O", 0.648, 0.324, 0.2758], ["O", 0.9117, 0.077, 0.3015], ["N", 0.5736, 0.6084, 0.5234], ["Si", 0.8569, 0.4399, 0.8518], ["O", 0.4399, 0.3467, 0.3851], ["N", 0.8586, 0.3699, 0.7159], ["Si", 0.4838, 0.063, 0.2667], ["O", 0.2802, 0.7947, 0.2263], ["O", 0.2809, 0.1961, 0.3799], ["Si", 0.9102, 0.0537, 0.8044], ["O", 0.871, 0.2751, 0.4102], ["O", 0.1096, 0.0542, 0.5462], ["O", 0.1861, 0.0944, 0.1975], ["Si", 0.0598, 0.1469, 0.6405], ["O", 0.2274, 0.6867, 0.5925], ["O", 0.054, 0.4201, 0.1215], ["Si", 0.33, 0.8503, 0.3395], ["O", 0.7156, 0.6545, 0.9573], ["N", 0.0653, 0.2548, 0.3232]]}, "run_times": ["r²SCAN and HSE06 on the channel's crystal in our DFT code (8 atoms): 8 s on 16 vCPUs (Intel Xeon).", "melt, quench and vibrations of the glass with PET-MAD, 6 runs (118 atoms): 2,823 to 2,901 s each on 4 vCPUs (AMD EPYC).", "r²SCAN relaxation of the glass in our DFT code, 6 runs (118 atoms): 81 to 374 s each on 16 vCPUs (AMD EPYC, Intel Xeon).", "levels of the glass in our DFT code, once with HSE06 and twice with dielectric-dependent PBE0, 6 runs (118 atoms): 159 to 203 s each on 16 vCPUs (AMD EPYC).", "melt and quench of the insulator on the channel with PET-MAD, 10 runs (291 atoms): 828 to 2,012 s each on 16 vCPUs (AMD EPYC, Intel Xeon).", "r²SCAN relaxation of the stack in our DFT code, 10 runs (387 atoms): 128 to 334 s each on 16 vCPUs (AMD EPYC, Intel Xeon)."]}